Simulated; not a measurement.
{"formula": "MnTa2O6", "space_group": "Pbcn", "property": "Bader charges", "method": {"name": "r²SCAN+U (U = 1.7 eV on Mn), with Bader's analysis of the density", "program": "our DFT code", "known_error": "In our tests on over 100 crystals, our DFT code's and VASP's mean charges of an element differed by 0.01 e in the median, and by about 0.3 e at most, in perchlorates, where our DFT code's match a calculation with all the electrons."}, "notes": ["Sites are numbered by element in the order of the structure's list, and are given only where an element's atoms differ by 0.05 e or more.", "A Bader charge is not an oxidation state: in a salt it's usually smaller, and in an alloy it also counts how the atoms share the space.", "Our own script averages the atoms' charges, and gives any maximum of the density on a bond between two like atoms of a non-metal or metalloid to those atoms.", "The values leave out spin–orbit coupling.", "The remaining notes are on the crystal's structure and ground state.", "In our tests on oxides of divalent Mn or Ni, the gap in r²SCAN with a U was mostly too narrow, by up to 1.8 eV.", "r²SCAN+U can choose the wrong magnetic order, or give one to a crystal that really has none."], "structure": {"cell": {"a": 14.458, "b": 5.787, "c": 5.091}, "sites": [["Mn", "4c", 0, 0.1732, 0.25], ["Ta", "8d", 0.1624, 0.3234, 0.7354], ["O", "8d", 0.0821, 0.1172, 0.5956], ["O", "8d", 0.0996, 0.4014, 0.0589], ["O", "8d", 0.2442, 0.3716, 0.4101]], "relaxed_in": "r²SCAN+U (U = 1.7 eV on Mn)", "starting_structure": "a measured one from the Crystallography Open Database"}, "values": {"mean_charges_e": {"Mn": 1.62, "Ta": 2.99, "O": -1.27}, "charges_of_unlike_sites_e": {"O1": -1.21, "O2": -1.28, "O3": -1.31}, "mean_basin_volumes_Å3": {"Mn": 9.8, "Ta": 9.3, "O": 13.0}}, "ground_state": {"method": "r²SCAN+U", "program": "our DFT code", "energy_above_hull_meV_per_atom": 0, "magnetic_order": "antiferromagnetic"}, "run_times": {"this_property": ["Our DFT code, r²SCAN+U single point with Bader charges (36 atoms, 100 k-points, spin-polarised): 75 s on 16 vCPUs (AMD EPYC)."]}}